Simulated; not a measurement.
{"material": "amorphous Hf₄₈La₂₃Al₂₂Ta₇ oxide", "family": "amorphous high-κ oxides", "design": {"base": "Hf", "second": "Ta", "second_percent": 7, "third": "Al", "third_percent": 22, "fourth": "La", "fourth_percent": 23, "nitrogen": 0}, "nominal_atomic_percent": {"Al": 7.83, "Hf": 17.08, "La": 8.19, "O": 64.41, "Ta": 2.49}, "method": "One cell of this glass, which learned potentials quenched from the melt and DFT then relaxed. One cell's values scatter about the glass's. Springs kept the hot anions from pairing. So fast a quench leaves more disorder than a real glass has, and the composition may really crystallise or unmix. VASP then calculated the cells in r²SCAN+rVV10 at one k-point, without spin. A cell counts as relaxed if no force is over 0.15 eV/Å. A learned potential proposes how the ions follow a strain or a field, and directions in which it slides are pinned. That can leave one cell's modulus a fifth too high. The moduli are Voigt's averages, an upper bound. Neighbours are counted within 1.32 times the cation's usual distance to its three nearest anions, and their means are over the cations. The mean bond length averages each kind of bond's median. The formation energy is from the elements' crystals and molecules, whose runs had their own cutoff and k-meshes, with no correction. The electrons' responses are plain r²SCAN's. The spectrum is of independent electrons on a finer mesh, with the empty bands raised by HSE06's shift. Tauc's line is fitted where α is 30,000 to 200,000 per cm, and no gap is given where it ends well below the cells' lowest transitions. The index is at 633 nm, from ε∞ in a finite field, with that spectrum's dispersion.", "check_against_measurements": {"summary": "Against measurements on dense films and bulk glasses of oxides and oxynitrides, this method's mean error, and its root-mean-square error in a change, were: density 1% low and 5% (45 cases); Young's modulus 18% low and 21% (29 cases); index 1% high and 3% (34 cases); dielectric constant κ 3% low and 37% (76 cases); Tauc gap 13% low and 23% (31 cases, and 1 with no value). Over amorphous materials of all sorts, they were 1% high and 2% for 50 bond lengths, and 1% high and 13% for 53 coordination numbers. No formation energy or thermal conductivity was compared.", "properties": {"density": {"bar": "met", "least_change_taken_as_resolved": "12%"}, "Young's modulus": {"bar": "missed, with an error in a change of 21% (23% among films), against a bar of 11% and 64% for predicting no change", "least_change_taken_as_resolved": "26%"}, "refractive index": {"bar": "missed, with an error in a change of 4.1% among films, against a bar of 3.5% and 19% for predicting no change", "least_change_taken_as_resolved": "7%"}, "dielectric constant κ": {"bar": "missed, with an error in a change of 37% (45% among films), against a bar of 15% and 90% for predicting no change", "least_change_taken_as_resolved": "57%"}, "Tauc gap": {"bar": "missed, with an error in a change of 23%, against a bar of 9% and 39% for predicting no change", "least_change_taken_as_resolved": "26%"}, "mean bond length": {"bar": "missed, with an error in a change of 2.7% among films, against a bar of 2% and 22% for predicting no change", "least_change_taken_as_resolved": "4%"}, "mean coordination number": {"bar": "missed, with an error in a change of 13% (15% among films), against a bar of 10% and 69% for predicting no change", "least_change_taken_as_resolved": "17%"}}}, "atoms_in_the_cell": {"Al": 7, "Hf": 17, "La": 8, "O": 64, "Ta": 3}, "density_g_per_cm3": 7.64, "youngs_modulus_gpa": 118.546, "mean_coordination": 6.057, "mean_bond_length_angstrom": 2.168, "formation_energy_ev_per_atom": -3.627, "static_dielectric_constant": 20.61, "refractive_index": 2.022, "tauc_gap_ev": 5.617, "bulk_modulus_gpa": 124.137, "shear_modulus_gpa": 44.206, "electronic_dielectric_constant": 3.975, "hse06_gap_between_levels_at_gamma_ev": 5.231, "failures": [], "structure_from_the_learned_potential": {"cubic_cell_side_angstrom": 10.888, "positions_angstrom": {"Al": [[6.927, 8.485, 1.286], [3.592, 8.935, 6.164], [7.366, 1.641, 3.004], [4.573, 6.58, 6.317], [6.333, 5.723, 0.552], [3.328, 2.675, 7.99], [3.805, 10.664, 8.685]], "Hf": [[2.07, 1.374, 2.375], [9.145, 8.126, 7.753], [6.236, 4.673, 3.674], [1.06, 0.614, 10.067], [6.36, 4.442, 8.408], [9.558, 10.383, 1.643], [8.708, 5.308, 6.097], [3.614, 8.949, 0.362], [0.644, 4.156, 0.556], [8.306, 2.881, 0.48], [9.654, 2.454, 8.264], [0.693, 10.384, 6.802], [9.236, 5.615, 9.707], [4.488, 10.426, 3.043], [5.879, 7.754, 8.896], [3.218, 5.654, 9.454], [0.616, 8.031, 10.109]], "La": [[10.178, 3.162, 4.095], [7.151, 0.162, 9.431], [1.207, 5.705, 6.586], [6.789, 8.403, 4.662], [2.871, 5.908, 2.551], [4.5, 2.708, 0.41], [6.008, 1.665, 6.256], [9.808, 6.318, 2.631]], "O": [[8.268, 1.255, 7.44], [5.421, 5.525, 2.049], [8.105, 3.662, 9.162], [2.355, 9.904, 9.911], [1.633, 6.706, 8.9], [9.517, 7.662, 9.745], [2.773, 4.743, 4.867], [1.211, 7.198, 3.632], [3.288, 2.213, 6.306], [6.559, 1.927, 10.849], [5.031, 2.995, 8.273], [8.897, 10.249, 3.722], [9.681, 9.572, 6.37], [7.469, 8.953, 8.464], [6.175, 0.445, 3.232], [0.589, 0.047, 2.588], [8.13, 5.002, 4.085], [5.168, 3.203, 4.534], [9.854, 3.638, 1.616], [1.395, 2.468, 3.982], [1.4, 9.533, 5.095], [10.719, 6.074, 0.241], [4.967, 9.65, 9.748], [2.059, 7.658, 0.62], [2.506, 4.215, 8.148], [4.474, 9.312, 4.694], [7.102, 10.424, 5.806], [8.724, 1.342, 1.93], [7.387, 6.259, 8.627], [7.907, 9.804, 0.7], [9.368, 1.531, 10.184], [4.173, 7.343, 10.068], [5.128, 8.205, 6.97], [7.029, 4.194, 6.536], [0.235, 8.957, 8.215], [5.472, 6.2, 4.877], [10.4, 8.602, 2.304], [5.262, 0.415, 7.913], [10.414, 5.463, 4.929], [9.888, 6.137, 7.683], [5.254, 8.982, 1.704], [2.655, 4.663, 0.199], [10.594, 0.957, 5.681], [2.81, 10.085, 7.256], [8.201, 7.276, 6.089], [2.79, 9.191, 2.461], [5.348, 4.799, 10.286], [10.838, 10.035, 0.007], [3.355, 0.922, 3.925], [10.554, 3.986, 9.605], [1.3, 2.085, 0.557], [6.892, 3.182, 2.293], [9.88, 3.632, 6.658], [0.397, 1.05, 8.25], [2.989, 1.39, 9.205], [3.586, 0.445, 1.271], [3.377, 3.144, 2.479], [8.111, 1.895, 4.61], [0.974, 4.843, 2.416], [7.983, 5.063, 0.433], [6.606, 7.365, 10.881], [4.809, 5.858, 7.918], [7.655, 7.614, 2.616], [2.956, 7.253, 6.106]], "Ta": [[1.137, 9.013, 3.308], [8.828, 0.174, 5.392], [3.224, 2.967, 4.554]]}}, "structure_relaxed_by_dft": {"cubic_cell_side_angstrom": 10.865, "positions_angstrom": {"Al": [[6.916, 8.463, 1.261], [3.45, 8.939, 6.08], [7.352, 1.624, 2.995], [4.525, 6.584, 6.297], [6.305, 5.719, 0.543], [3.32, 2.654, 7.981], [3.816, 10.63, 8.687]], "Hf": [[2.047, 1.392, 2.365], [9.138, 8.128, 7.718], [6.214, 4.657, 3.664], [1.085, 0.61, 10.053], [6.337, 4.446, 8.378], [9.549, 10.356, 1.659], [8.677, 5.31, 6.076], [3.615, 8.91, 0.355], [0.638, 4.165, 0.548], [8.276, 2.889, 0.481], [9.645, 2.455, 8.248], [0.719, 10.397, 6.799], [9.199, 5.619, 9.673], [4.469, 10.405, 3.016], [5.857, 7.762, 8.833], [3.208, 5.652, 9.437], [0.614, 8.019, 10.096]], "La": [[10.147, 3.151, 4.1], [7.166, 0.157, 9.43], [1.195, 5.658, 6.588], [6.734, 8.391, 4.635], [2.875, 5.885, 2.578], [4.468, 2.703, 0.394], [6.014, 1.652, 6.259], [9.79, 6.315, 2.634]], "O": [[8.287, 1.231, 7.408], [5.397, 5.514, 2.043], [8.08, 3.657, 9.134], [2.373, 9.872, 9.896], [1.617, 6.697, 8.876], [9.493, 7.656, 9.706], [2.778, 4.711, 4.893], [1.208, 7.182, 3.676], [3.259, 2.162, 6.307], [6.534, 1.922, 10.84], [5.019, 2.994, 8.243], [8.879, 10.222, 3.708], [9.735, 9.531, 6.309], [7.462, 8.947, 8.415], [6.167, 0.423, 3.233], [0.597, 0.039, 2.633], [8.106, 4.996, 4.07], [5.163, 3.168, 4.52], [9.833, 3.63, 1.611], [1.391, 2.481, 3.959], [1.556, 9.501, 5.138], [10.672, 6.073, 0.244], [4.979, 9.621, 9.736], [2.067, 7.6, 0.609], [2.499, 4.191, 8.148], [4.437, 9.285, 4.66], [7.104, 10.376, 5.813], [8.716, 1.338, 1.93], [7.366, 6.257, 8.586], [7.908, 9.782, 0.694], [9.328, 1.528, 10.152], [4.174, 7.326, 10.028], [5.07, 8.205, 6.935], [7.004, 4.185, 6.504], [0.23, 8.996, 8.231], [5.412, 6.177, 4.846], [10.399, 8.583, 2.323], [5.265, 0.43, 7.928], [10.385, 5.439, 4.912], [9.857, 6.137, 7.655], [5.255, 8.961, 1.696], [2.643, 4.652, 0.203], [10.6, 0.965, 5.658], [2.808, 10.086, 7.274], [8.185, 7.284, 6.053], [2.788, 9.119, 2.442], [5.326, 4.793, 10.255], [10.848, 10.019, 0.039], [3.338, 0.917, 3.912], [10.52, 3.985, 9.581], [1.288, 2.092, 0.554], [6.88, 3.172, 2.294], [9.854, 3.639, 6.642], [0.422, 1.076, 8.242], [3.006, 1.388, 9.224], [3.545, 0.424, 1.271], [3.379, 3.136, 2.48], [8.095, 1.878, 4.602], [0.964, 4.847, 2.406], [7.952, 5.055, 0.429], [6.594, 7.351, 10.83], [4.784, 5.851, 7.889], [7.64, 7.6, 2.599], [2.9, 7.228, 6.099]], "Ta": [[1.159, 8.995, 3.336], [8.823, 0.162, 5.391], [3.226, 2.931, 4.561]]}}, "run_times": ["melt and quench on the learned potential PET-MAD-S 1.6 (with VASP's single points, to correct its pressure), 6 runs (98 to 104 atoms): 5,540 to 8,037 s each on 4 vCPUs (AMD EPYC).", "r²SCAN+rVV10 relaxation in VASP, 6 runs (98 to 104 atoms): 423 to 3,026 s each on 16 vCPUs (AMD EPYC, Intel Xeon).", "r²SCAN response to a field in VASP, 4 runs (98 to 104 atoms): 2,565 to 3,444 s each on 16 vCPUs (AMD EPYC).", "r²SCAN+rVV10 force constants in VASP, 4 runs (98 to 104 atoms): 784 to 1,328 s each on 16 vCPUs (AMD EPYC).", "r²SCAN+rVV10 elastic constants in VASP, 5 runs (98 to 104 atoms): 1,528 to 2,928 s each on 16 vCPUs (AMD EPYC, Intel Xeon).", "HSE06 levels in VASP, 4 runs (98 to 104 atoms): 422 to 1,219 s each on 16 vCPUs (AMD EPYC).", "r²SCAN optical spectrum in VASP, 4 runs (98 to 104 atoms): 722 to 1,254 s each on 16 vCPUs (AMD EPYC, Intel Xeon).", "r²SCAN+rVV10 elastic constants in VASP, with no result: 2,025 s on 16 vCPUs (AMD EPYC)."]}